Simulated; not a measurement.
{"formula": "Cu3VSeS3", "space_group": "R3m", "property": "Seebeck coefficient against doping and temperature", "of": {"carriers": "holes"}, "method": {"name": "Boltzmann equation at a constant relaxation time, on HSE06's bands with spin–orbit coupling, as our own script fitted them to its levels and r²SCAN's", "program": "The DFT code and BoltzTraP2 26.3.1", "known_error": "In our only tests with gaps over 1 eV in r²SCAN, on three oxides and TiCoSb, whose gaps reach 2.2 eV, it fell short of all 14 measured coefficients, typically by a third."}, "notes": ["BoltzTraP2 interpolated the bands from 165 k-points that symmetry leaves distinct, and misses further points near the edges by about 1 meV.", "Each mass is that of one parabolic band with as many holes and the same conductivity or Seebeck coefficient.", "The values without an axis are for grains of all orientations side by side.", "While one sign of carrier conducts, the coefficient depends on how the relaxation time changes with energy, and not on its length. The second set of values has scattering in proportion to the density of states, which in doped crystals missed measurements by more, nearly always falling short, and sometimes had the wrong sign.", "Doping only moves the Fermi level in the static crystal's bands, which is crude at 10²¹ per cm³. Phonon drag and polarons are left out, and whether the crystal can be so doped or so heated isn't calculated.", "The remaining notes are on the crystal's structure and ground state.", "r²SCAN puts Cu's and Ag's filled d levels too high, so such a compound's gap is typically 0.6 to 1.1 eV too narrow, and can close."], "structure": {"cell": {"a": 7.747, "c": 9.223}, "sites": [["Cu", "9b", 0.1639, 0.8361, 0], ["V", "3a", 0, 0, 0.169], ["Se", "3a", 0, 0, 0.4227], ["S", "9b", 0.1788, 0.8212, 0.7544]], "relaxed_in": "r²SCAN", "starting_structure": "a guess, made by putting other elements into another crystal's structure, and relaxing or resizing it with learned potentials"}, "values": {"net_doping_per_cm3": [1e+18, 1e+19, 1e+20, 1e+21], "seebeck_coefficient_microvolt_per_K": {"300 K": [501, 312, 166, 69], "600 K": [652, 456, 270, 117], "900 K": [720, 523, 328, 151]}, "seebeck_coefficient_with_scattering_by_density_of_states_microvolt_per_K": {"300 K": [386, 196, 71, 31], "600 K": [525, 330, 158, 64], "900 K": [611, 414, 228, 91]}, "seebeck_coefficient_by_axis_microvolt_per_K": {"a": {"300 K": [504, 316, 170, 70], "600 K": [657, 460, 274, 118], "900 K": [723, 525, 331, 152]}, "c": {"300 K": [495, 305, 157, 68], "600 K": [644, 447, 263, 115], "900 K": [715, 517, 323, 149]}}, "conductivity_over_relaxation_time_1e18_per_ohm_m_s": {"300 K": [0.037, 0.36, 3.4, 30], "600 K": [0.033, 0.33, 3.2, 29], "900 K": [0.03, 0.3, 2.9, 27]}, "conductivity_over_relaxation_time_by_axis_1e18_per_ohm_m_s": {"a": {"300 K": [0.036, 0.35, 3.3, 31], "600 K": [0.033, 0.33, 3.2, 30], "900 K": [0.03, 0.3, 3.0, 28]}, "c": {"300 K": [0.039, 0.39, 3.4, 28], "600 K": [0.032, 0.32, 3.1, 27], "900 K": [0.029, 0.29, 2.8, 25]}}, "fermi_level_below_the_valence_band_top_eV": {"300 K": [-0.08, -0.01, 0.07, 0.22], "600 K": [-0.23, -0.11, 0.02, 0.2], "900 K": [-0.42, -0.24, -0.05, 0.17]}, "conductivity_mass_in_electron_masses": {"300 K": [0.76, 0.78, 0.83, 0.93], "600 K": [0.86, 0.87, 0.88, 0.97], "900 K": [0.95, 0.95, 0.96, 1.0]}, "seebeck_mass_in_electron_masses": {"300 K": [1.1, 1.1, 1.5, 2.4], "600 K": [1.7, 1.7, 1.9, 2.2], "900 K": [1.9, 1.9, 2.0, 2.0]}, "highest_power_factor_over_relaxation_time_1e10_W_per_m_K2_s": {"300 K": 15, "600 K": 40, "900 K": 61}, "doping_at_that_power_factor_per_cm3": {"300 K": 9e+20, "600 K": 8e+20, "900 K": 9e+20}, "seebeck_coefficient_at_that_power_factor_microvolt_per_K": {"300 K": 74, "600 K": 129, "900 K": 156}, "with_a_coefficient_of_at_least_100_microvolt_per_K": {"highest_power_factor_over_relaxation_time_1e10_W_per_m_K2_s": {"300 K": 13}, "doping_at_that_power_factor_per_cm3": {"300 K": 4e+20}, "seebeck_coefficient_at_that_power_factor_microvolt_per_K": {"300 K": 100}}, "gap_of_these_bands_eV": 1.88}, "ground_state": {"method": "r²SCAN", "program": "dft", "energy_above_hull_meV_per_atom": 0, "magnetic_order": "none"}, "notes_on_the_results": {"notes": ["The bands are r²SCAN's, corrected by a fit to HSE06's own levels at 52 k-points. Near the edges the fit misses a point that is left out of it by about 8 meV, on average.", "The bands have a gap of 1.88 eV, against a gap of 1.10 eV in r²SCAN with spin–orbit coupling.", "Within 0.3 eV of their top, the valence bands have maxima at the zone-boundary point k = (0, 1, 0.5) (one valley), at the zone-boundary point k = (0, 1, 0.5) (one valley, 0.05 eV lower) and at the zone-boundary point k = (0, 1, 0.5) (one valley, 0.12 eV lower). Here k is in the reciprocal axes of the conventional cell. Valleys with a barrier of under 15 meV between them count as one.", "The highest power factor is sought among the dopings of 10¹⁷ to 10²¹ per cm³ that give the coefficient the carriers' own sign, and leave the Fermi level within 0.5 eV of the gap. At 300 K its coefficient is under 100 μV/K in size, so the carriers' own conduction of heat would leave a poor thermoelectric."]}, "run_times": {"this_property": ["r²SCAN+SOC single point with band energies, 4 runs (8 atoms, 54 k-points): from 8 s (bands at 24 k-points) to 22 s (bands at 124 k-points) on 16 vCPUs (Intel Xeon), summing to 55 s.", "r²SCAN+SOC single point with band energies (8 atoms, 54 k-points, bands at 6 k-points): 15 s on 4 vCPUs (Intel Xeon).", "Gaussian-process model of a hybrid's correction to the bands, 4 runs: 1 to 2 s each on 4 vCPUs, summing to 7 s.", "HSE06+SOC single point with band energies, 3 runs (8 atoms, 3×3×3 k-mesh, light settings): from 2.9 min to 3.5 min (both of those: bands at 14 k-points) on 16 vCPUs (Intel Xeon), summing to 9.4 min.", "BoltzTraP2, band interpolation and Boltzmann transport (8 atoms, 16 bands, 165 irreducible k-points): 8 s on 4 vCPUs (AMD EPYC).", "BoltzTraP2, band interpolation and search for valleys (8 atoms, 16 bands, 165 irreducible k-points): 3 s on 4 vCPUs (AMD EPYC).", "Together these used 2.8 vCPU-hours."]}}